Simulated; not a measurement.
{"formula": "Ti4Co3Ir", "space_group": "R-3m", "property": "electric field gradients and quadrupole couplings", "method": {"name": "r²SCAN", "program": "dft", "known_error": "These runs use the DFT code's usual PAW data, as the ground state did."}, "notes": ["The gradients are for atoms at rest. Vzz is the tensor's principal value of largest size. A coupling is the size of eQVzz/h, for the isotope's tabulated quadrupole moment Q (Stone, IAEA, INDC(NDS)-0833, 2021). A site's number counts its element's sites in the structure's order.", "Spin–orbit coupling is left out, which can move the gradients at and beside Ir. In our tests it moved some heavy elements' by next to nothing, and Bi's in Bi₂Se₃ by over half.", "The gradients are those of the magnetic state, whose order, uneven filling of the orbitals or slight distortion can give a site a gradient or an asymmetry that the structure's symmetry forbids. Where it makes a site's atoms differ, the largest is given. An NQR line leaves out the hyperfine field of that order, which would split it.", "The remaining notes are on the crystal's structure and ground state.", "r²SCAN can give a metal moments that are too large, or that the real one lacks, and can choose the wrong order."], "values": {"sites": {"Ti1": {"Vzz_1e21_V_per_m2": 0.77, "asymmetry": 0.0, "isotope": "49Ti", "quadrupole_coupling_size_MHz": 4.62, "highest_NQR_line_MHz": 0.989}, "Ti2": {"Vzz_1e21_V_per_m2": -1.05, "asymmetry": 0.0, "isotope": "49Ti", "quadrupole_coupling_size_MHz": 6.24, "highest_NQR_line_MHz": 1.34}, "Co1": {"Vzz_1e21_V_per_m2": 0.64, "asymmetry": 0.0, "isotope": "59Co", "quadrupole_coupling_size_MHz": 6.46, "highest_NQR_line_MHz": 1.38}, "Co2": {"Vzz_1e21_V_per_m2": -0.32, "asymmetry": 0.0, "isotope": "59Co", "quadrupole_coupling_size_MHz": 3.25, "highest_NQR_line_MHz": 0.697}, "Ir": {"Vzz_1e21_V_per_m2": -3.07, "asymmetry": 0.0, "Vzz_axis": "along c (towards a neighbouring Ti)", "isotope": "191Ir", "quadrupole_coupling_size_MHz": 60.5, "highest_NQR_line_MHz": 30.3}}}, "structure": {"cell": {"a": 4.272, "c": 20.971}, "sites": [["Ti", "6c", 0, 0, 0.1226], ["Ti", "6c", 0, 0, 0.3726], ["Co", "3a", 0, 0, 0], ["Co", "6c", 0, 0, 0.2499], ["Ir", "3b", 0, 0, 0.5]], "relaxed_in": "r²SCAN", "starting_structure": "a calculated one from the Alexandria database"}, "ground_state": {"method": "r²SCAN", "program": "dft", "energy_above_hull_meV_per_atom": 0, "magnetic_order": "ferromagnetic"}, "notes_on_the_results": {"notes": ["By Löwdin's projections in the DFT code, Ir's d orbitals hold 7.97 electrons, and dxy + dx²−y² − (dxz + dyz)/2 − dz² is −0.01, with z along the axis of Vzz. These counts move charge from anions to cations, so they compare only between sites with like neighbours, and to about 0.03 electron. A positive imbalance makes Vzz more positive, but uneven p orbitals, which aren't counted, often outweigh it.", "The gradient at Ir is less sure than the known error says.", "At Ti1, Ti2, Co1 and Co2, a coarser mesh of k-points may change the gradient by up to a quarter, or by 0.04 × 10²¹ V/m² where it is small."]}, "run_times": {"this_property": ["r²SCAN single point with electric field gradients (8 atoms, 4,000 k-points, spin-polarised): 2.1 min on 16 vCPUs (Intel Xeon).", "r²SCAN single point with electric field gradients on a coarser k-mesh as a check (8 atoms, 1,728 k-points, spin-polarised): 1.7 min on 4 vCPUs (Intel Xeon).", "r²SCAN single point (8 atoms, 864 k-points, spin-polarised): 93 s on 4 vCPUs (AMD EPYC).", "Together these used 46 vCPU-minutes."]}}